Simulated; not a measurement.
{"material": "amorphous SiO₂/largely crystalline HfO₂ with an oxide layer of 75% Ti and 25% Tb", "family": "dipole layers between amorphous silica and largely crystalline hafnia", "design": {"dopant": "Tb", "codopant": "Ti", "share": 75}, "added_cations_1e14_per_cm2": {"Tb": 1.81, "Ti": 5.44}, "method": "Learned potentials made this structure. NEP89 quenched the two films, and PET-MAD relaxed them, and then, with every mass set to 25 u, melted the middle of the stack at 5000 K, held it at 3200 K for 4.5 ps, cooled it to 1400 K in 9 ps and then to 100 K, and relaxed it. r²SCAN in our DFT code at 500 eV (PAW, Γ point, dipole correction) then relaxed it for up to 12 steps, towards 0.12 eV/Å. Atoms tagged 0 stayed where the potentials put them, and those tagged 2 moved as one body. The undoped stacks' and crystalline oxides' values were calculated beforehand in our DFT code, with the same PAW files. A threshold shift is the vacuum step of a blank, which is the same stack with a layer of HfO₂, less this stack's. The learned potential is poor for open 4f shells, so it melted Y in place of Tb, and only the DFT relaxation tells the two apart. There Tb is trivalent, with its 4f electrons held in the core, so their levels are left out of the gap.", "check_against_measurements": "This method missed its check: for six elements, differences between mean shifts were 0.32 V off, where 0.25 was allowed and predicting no change gives 0.44. That supports a large change's direction, and not its size. The other quantities are unchecked. No measured shift was compared for Tb. Measured with Ti alone, in other stacks: about +0.25 V for 1 nm of its oxide (Maeng et al., Applied Physics Letters 96, 082905, 2010).", "limits": "There is no silicon channel, gate metal or fixed charge, and the layer was put at the interface by hand. The potentials have no explicit long-range electrostatics. PET-MAD's energies favour large dipoles more than r²SCAN's do, so it probably exaggerates differences between layers. The slab's free faces can set its gap. The melt's height is fixed by an assumed volume for each oxide, which the added thickness mostly repeats.", "note": "This is one small glass. Its step scatters from glass to glass by 0.6 to 1.2 V, depending on the layer, so only the mean of many is a prediction. A state's shares are as our DFT code divides it among the atoms, and another division would give other shares.", "caution": "Some of these results are doubtful; see the notes after them.", "zero_of_the_shifts": "The blank only adds HfO₂ to HfO₂, which should shift nothing, yet its vacuum step lies 0.26 ± 0.05 V from that of the stack with no layer, for an unknown cause. So the zero of these shifts is unsure by about that much, and those from the blank were mostly more negative than the measured ones. This layer's mean shift is negative from the blank and positive from the stack with no layer, so the calculation doesn't show which way it moves a threshold.", "threshold_shift_of_all_cells_V": {"mean": -0.127, "standard_error": 0.06, "cells": 128, "mean_from_the_stack_with_no_layer": 0.138}, "r2SCAN": {"vacuum_step_hafnia_less_silica_eV": -1.822, "slab_gap_eV": 3.044, "highest_filled_state_shares": {"O": 0.95, "Si": 0.03, "Hf": 0.0, "Tb": 0.01, "Ti": 0.0}, "lowest_empty_state_shares": {"O": 0.2, "Si": 0.01, "Hf": 0.02, "Tb": 0.0, "Ti": 0.76}, "threshold_shift_V": -0.181, "largest_force_left_eV_per_angstrom": 0.091, "dopants": {"Tb": {"effective_coordination_number": 5.1, "oxygen_bond_angstrom": 2.268, "share_of_its_oxygens_on_Si": 0.36, "share_of_its_oxygens_on_Hf": 0.36}, "Ti": {"effective_coordination_number": 4.56, "oxygen_bond_angstrom": 1.891, "share_of_its_oxygens_on_Si": 0.39, "share_of_its_oxygens_on_Hf": 0.43}}, "Si_O_Si_bridges": 42, "oxygens_on_one_Si": 12, "O_O_bonds": 0}, "structure_from_the_learned_potentials": {"cell_angstrom": [10.5, 10.5, 30.0], "elements": "O O Si O Si Si Si O O O O Si O O O O O O O Si O Si O Si O Si Si O O Si O Si O O O O O Si O O Si O Si Si O O Si O O O O Si Si O O O Si O Si O O O O O O O O Si O Si Si O Hf O O Hf O Hf O O Hf O Hf O O O O O Hf Hf O O Hf O O O O Hf O O Hf O O O O O O O Hf Hf O O O O Hf O Hf O Hf Hf O O Hf Hf Hf O O Hf O O Hf O Hf O O O O Hf O Hf O O O O Tb Ti O O Ti O O O O O Tb O O O O Ti O Ti O Ti O Ti O", "tags": "01110001101101101001010101101101101111000100010111111011000110001001110122111111122221211221121121211211112212212122222112221121222221112211212111111111111111111111111", "positions_angstrom": [[1.367, 3.552, 9.371], [9.895, 1.958, 10.559], [7.038, 4.622, 9.797], [4.74, 3.778, 12.443], [2.68, 0.043, 7.576], [1.785, 3.06, 7.875], [7.221, 2.867, 6.26], [5.976, 1.905, 13.903], [9.104, 9.535, 11.372], [1.906, 1.447, 7.808], [6.504, 8.851, 11.62], [1.906, 6.429, 15.319], [5.672, 4.278, 8.963], [6.578, 0.826, 16.378], [4.919, 6.565, 12.225], [3.459, 10.0, 8.922], [4.793, 8.774, 13.558], [0.466, 3.497, 6.95], [2.461, 7.602, 8.901], [5.085, 8.166, 12.094], [6.526, 1.433, 5.858], [10.13, 7.047, 13.234], [8.234, 2.994, 7.612], [7.583, 9.869, 10.927], [9.153, 5.465, 6.882], [5.678, 5.148, 12.508], [8.831, 9.182, 15.194], [6.089, 9.77, 7.092], [7.464, 0.936, 11.352], [4.267, 8.215, 14.975], [8.081, 5.749, 9.2], [0.198, 9.239, 11.26], [1.731, 2.243, 11.656], [5.876, 3.805, 6.472], [3.563, 1.274, 12.99], [0.33, 7.777, 11.966], [6.685, 5.161, 11.255], [0.661, 2.995, 10.731], [10.291, 7.312, 8.195], [7.688, 7.738, 7.67], [4.943, 3.433, 7.783], [1.187, 1.047, 14.136], [8.811, 6.591, 8.003], [9.366, 3.856, 6.73], [3.839, 0.305, 6.428], [3.896, 8.562, 11.052], [5.399, 0.698, 6.825], [0.115, 4.256, 11.576], [8.507, 3.06, 12.573], [6.38, 5.206, 13.937], [0.823, 6.428, 14.144], [9.605, 4.275, 12.866], [8.383, 2.25, 11.141], [5.242, 8.067, 8.882], [7.713, 3.196, 10.06], [10.179, 3.973, 14.309], [3.756, 8.474, 9.454], [8.5, 3.417, 5.34], [6.584, 8.789, 8.26], [1.443, 0.073, 17.285], [9.131, 5.84, 12.834], [1.533, 9.385, 7.279], [3.312, 3.668, 7.573], [7.314, 9.8, 9.309], [9.442, 1.845, 15.916], [0.505, 9.265, 9.672], [5.182, 1.82, 8.015], [1.957, 1.03, 12.694], [7.854, 8.551, 16.311], [4.528, 2.518, 13.471], [1.046, 8.33, 8.458], [1.298, 10.208, 11.986], [8.41, 9.731, 23.126], [4.912, 0.666, 24.653], [6.647, 4.147, 18.932], [1.252, 0.359, 19.489], [1.353, 9.505, 21.015], [4.781, 5.299, 19.113], [8.453, 9.472, 21.042], [4.888, 9.328, 20.983], [8.441, 0.317, 19.443], [10.157, 5.599, 22.844], [1.405, 4.48, 23.13], [3.16, 0.343, 22.841], [3.158, 5.59, 22.835], [0.173, 7.084, 18.647], [10.16, 0.348, 22.833], [3.021, 4.0, 18.993], [1.474, 5.519, 19.385], [6.659, 7.066, 24.226], [1.407, 0.665, 24.654], [1.441, 7.584, 16.361], [3.561, 10.447, 17.44], [1.405, 3.107, 24.604], [3.172, 6.558, 18.942], [8.385, 1.688, 20.918], [4.904, 3.108, 24.608], [10.129, 2.969, 20.545], [3.157, 3.064, 22.648], [10.084, 9.5, 19.01], [6.648, 2.801, 20.572], [8.406, 5.918, 24.66], [4.883, 9.158, 18.058], [1.282, 4.32, 20.995], [1.451, 6.962, 20.822], [4.279, 1.885, 17.046], [10.158, 8.321, 22.647], [6.658, 8.32, 22.643], [6.58, 8.212, 20.559], [10.159, 7.069, 24.232], [4.908, 5.917, 24.649], [5.063, 6.877, 20.483], [10.16, 3.072, 22.646], [8.432, 4.259, 20.877], [3.159, 7.063, 24.222], [3.158, 8.316, 22.639], [10.16, 1.815, 24.228], [6.66, 0.347, 22.836], [6.659, 1.813, 24.231], [3.288, 2.628, 20.553], [5.031, 1.734, 20.754], [8.41, 0.665, 24.654], [1.408, 9.73, 23.125], [3.159, 1.813, 24.232], [10.184, 8.073, 20.519], [4.866, 4.244, 20.891], [8.408, 8.36, 24.599], [3.256, 8.085, 20.429], [4.908, 8.358, 24.597], [8.41, 3.107, 24.601], [4.908, 4.475, 23.129], [6.659, 5.594, 22.838], [8.409, 4.482, 23.131], [10.167, 9.632, 16.054], [1.537, 2.516, 16.523], [8.409, 6.981, 20.275], [1.411, 8.359, 24.598], [4.91, 9.729, 23.125], [7.208, 9.248, 18.906], [8.318, 5.402, 18.988], [1.411, 5.918, 24.655], [3.085, 1.053, 19.183], [6.654, 3.068, 22.65], [10.201, 4.369, 18.895], [10.2, 3.955, 16.37], [0.731, 8.651, 17.541], [8.216, 10.464, 14.416], [6.475, 6.663, 18.257], [7.433, 1.544, 14.972], [3.328, 6.893, 14.746], [9.254, 8.078, 14.108], [1.361, 1.816, 20.874], [8.568, 5.368, 17.007], [3.557, 9.466, 15.699], [6.551, 5.454, 15.976], [10.084, 1.534, 19.026], [7.116, 3.216, 16.07], [3.74, 3.217, 14.766], [2.312, 9.011, 18.748], [6.384, 8.351, 17.412], [6.969, 1.614, 18.792], [6.105, 2.373, 17.311], [1.908, 5.051, 16.21], [3.199, 3.47, 16.427], [5.476, 7.579, 15.88], [0.52, 1.004, 15.813], [4.784, 4.485, 17.083]]}, "structure_after_r2SCAN": {"cell_angstrom": [10.5, 10.5, 30.0], "elements": "O O Si O Si Si Si O O O O Si O O O O O O O Si O Si O Si O Si Si O O Si O Si O O O O O Si O O Si O Si Si O O Si O O O O Si Si O O O Si O Si O O O O O O O O Si O Si Si O Hf O O Hf O Hf O O Hf O Hf O O O O O Hf Hf O O Hf O O O O Hf O O Hf O O O O O O O Hf Hf O O O O Hf O Hf O Hf Hf O O Hf Hf Hf O O Hf O O Hf O Hf O O O O Hf O Hf O O O O Tb Ti O O Ti O O O O O Tb O O O O Ti O Ti O Ti O Ti O", "tags": "01110001101101101001010101101101101111000100010111111011000110001001110122111111122221211221121121211211112212212122222112221121222221112211212111111111111111111111111", "positions_angstrom": [[1.367, 3.552, 9.371], [9.897, 2.011, 10.607], [7.021, 4.651, 9.8], [4.702, 3.89, 12.464], [2.68, 0.043, 7.576], [1.785, 3.06, 7.875], [7.221, 2.867, 6.26], [5.92, 2.052, 13.951], [9.112, 9.593, 11.361], [1.906, 1.447, 7.808], [6.508, 8.92, 11.641], [1.866, 6.632, 15.371], [5.672, 4.278, 8.963], [6.556, 1.005, 16.398], [4.943, 6.667, 12.308], [3.459, 10.0, 8.922], [4.733, 8.945, 13.531], [0.466, 3.497, 6.95], [2.461, 7.602, 8.901], [5.079, 8.261, 12.11], [6.526, 1.433, 5.858], [10.118, 7.167, 13.244], [8.234, 2.994, 7.612], [7.586, 9.92, 10.922], [9.153, 5.465, 6.882], [5.68, 5.231, 12.522], [8.836, 9.348, 15.173], [6.089, 9.77, 7.092], [7.467, 0.987, 11.35], [4.229, 8.44, 14.974], [8.081, 5.749, 9.2], [0.208, 9.311, 11.256], [1.754, 2.347, 11.658], [5.876, 3.805, 6.472], [3.55, 1.369, 13.015], [0.364, 7.873, 11.998], [6.646, 5.224, 11.239], [0.654, 3.06, 10.744], [10.291, 7.312, 8.195], [7.688, 7.738, 7.67], [4.943, 3.433, 7.783], [1.149, 1.194, 14.103], [8.811, 6.591, 8.003], [9.366, 3.856, 6.73], [3.839, 0.305, 6.428], [3.892, 8.59, 11.047], [5.399, 0.698, 6.825], [0.106, 4.329, 11.577], [8.486, 3.16, 12.568], [6.422, 5.259, 13.929], [0.778, 6.559, 14.204], [9.581, 4.382, 12.852], [8.38, 2.31, 11.156], [5.242, 8.067, 8.882], [7.711, 3.238, 10.065], [10.14, 4.1, 14.306], [3.756, 8.474, 9.454], [8.5, 3.417, 5.34], [6.584, 8.789, 8.26], [1.411, 0.321, 17.275], [9.133, 5.959, 12.81], [1.533, 9.385, 7.279], [3.312, 3.668, 7.573], [7.314, 9.8, 9.309], [9.415, 2.016, 15.948], [0.505, 9.265, 9.672], [5.182, 1.82, 8.015], [1.951, 1.129, 12.685], [7.892, 8.699, 16.311], [4.472, 2.643, 13.492], [1.046, 8.33, 8.458], [1.296, 10.309, 11.97], [8.355, 10.094, 23.096], [4.857, 1.029, 24.623], [6.629, 4.466, 18.929], [1.204, 0.678, 19.46], [1.274, 9.849, 20.994], [4.74, 5.589, 19.075], [8.402, 9.833, 21.01], [4.831, 9.662, 20.949], [8.401, 0.645, 19.41], [10.102, 5.962, 22.814], [1.35, 4.843, 23.1], [3.105, 0.706, 22.811], [3.103, 5.953, 22.805], [0.1, 7.384, 18.656], [10.105, 0.711, 22.803], [2.976, 4.279, 18.943], [1.431, 5.833, 19.359], [6.605, 7.429, 24.196], [1.353, 1.028, 24.624], [1.394, 7.794, 16.396], [3.529, 10.66, 17.451], [1.35, 3.47, 24.574], [3.137, 6.846, 18.932], [8.346, 2.036, 20.882], [4.85, 3.471, 24.578], [10.083, 3.293, 20.518], [3.102, 3.427, 22.618], [10.038, 9.812, 18.972], [6.6, 3.132, 20.555], [8.352, 6.282, 24.63], [4.837, 9.359, 18.066], [1.254, 4.648, 20.974], [1.413, 7.292, 20.796], [4.243, 2.093, 17.039], [10.103, 8.685, 22.617], [6.604, 8.683, 22.613], [6.524, 8.569, 20.527], [10.104, 7.432, 24.202], [4.854, 6.28, 24.619], [5.046, 7.205, 20.426], [10.105, 3.435, 22.616], [8.392, 4.611, 20.864], [3.105, 7.426, 24.193], [3.104, 8.679, 22.609], [10.106, 2.178, 24.198], [6.606, 0.71, 22.806], [6.605, 2.176, 24.201], [3.228, 2.938, 20.528], [4.982, 2.075, 20.764], [8.355, 1.028, 24.624], [1.354, 10.093, 23.095], [3.104, 2.176, 24.202], [10.135, 8.407, 20.506], [4.803, 4.58, 20.856], [8.354, 8.723, 24.569], [3.226, 8.383, 20.406], [4.853, 8.721, 24.567], [8.356, 3.47, 24.572], [4.854, 4.838, 23.099], [6.605, 5.958, 22.808], [8.354, 4.845, 23.101], [10.173, 9.838, 16.008], [1.516, 2.716, 16.498], [8.353, 7.332, 20.266], [1.356, 8.722, 24.568], [4.855, 10.092, 23.095], [7.183, 9.571, 18.853], [8.281, 5.733, 18.988], [1.356, 6.281, 24.625], [3.05, 1.329, 19.179], [6.599, 3.431, 22.62], [10.169, 4.677, 18.891], [10.143, 4.146, 16.39], [0.68, 8.919, 17.532], [8.184, 10.631, 14.43], [6.462, 6.947, 18.227], [7.404, 1.722, 14.978], [3.281, 7.115, 14.798], [9.24, 8.23, 14.09], [1.303, 2.142, 20.843], [8.533, 5.594, 17.006], [3.531, 9.702, 15.697], [6.541, 5.679, 15.964], [10.036, 1.866, 18.987], [7.12, 3.399, 16.067], [3.673, 3.363, 14.768], [2.263, 9.289, 18.742], [6.375, 8.609, 17.387], [6.897, 1.91, 18.794], [6.063, 2.582, 17.281], [1.878, 5.26, 16.267], [3.163, 3.674, 16.436], [5.469, 7.834, 15.85], [0.504, 1.213, 15.787], [4.773, 4.698, 17.06]]}, "notes_on_the_results": {"known_limit": "Where our DFT code holds a lanthanide's 4f shell in the core, it uses pslibrary's PAW files with an added f projector. That projector was set by agreement with VASP, so a repeat in VASP isn't wholly independent. "}, "run_times": ["melt and quench of 2 cells with the learned potential PET-MAD, 64 runs (167 atoms): 2,082 to 5,155 s each on 4 vCPUs (AMD EPYC, Intel Xeon).", "r²SCAN relaxation in our DFT code, 128 runs (167 atoms): 120 to 1,335 s each on 16 vCPUs (AMD EPYC, Intel Xeon).", "HSE06 single point in our DFT code, 4 runs (167 atoms): 457 to 1,070 s each on 16 vCPUs (AMD EPYC, Intel Xeon)."]}